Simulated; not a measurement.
{"series": "Wet etching of SiH₃–SiH₃, with 1 further water molecule", "what_changes": "the etchant", "about": "These values are gathered from the members' own records, and the series may have further members that aren't given here. A pair of members is compared in the methods that have both. The methods disagree on it if two put it in opposite orders, each by more than any stated margin, and it's otherwise too close to tell if one is within that margin. Signs are counted likewise. A percentage is null where the mean size is within the margin. Agreement between methods doesn't show that they're right.", "quantities": [{"quantity": "the free-energy barrier at 25 °C, in kJ/mol, as the largest rise from the separate reactants, their complex or an intermediate", "methods_and_checks": ["Each cluster is a free molecule, whose name gives the bond that breaks after a dash, or as atoms 1 and 2 of its SMILES, and one step's rate isn't a film's etch rate. The functionals' values are def2-TZVPD single points by PySCF 2.15.1, in SMD water unless another continuum is named, on B3LYP-D4's structures, which a learned potential proposed, and with B3LYP-D4's vibrations. Any CCSD(T) is Psi4 1.11's DLPNO, with MP2's correction to the basis limit and ωB97M-V's solvation. The separate reactants are the cluster alone, and the etchant with its waters, each at 1 mol/L but for water, which is pure. Every method's barrier is along the path whose top is the lowest found by ωB97M-V, though it may start from a minimum beside that path, and every method's highest free energy is on that same path, which needn't be the lowest by the other methods. These calculations missed their check against measurements. ωB97M-V's barriers are 13 kJ/mol (17%) off on average for molecules in water, and order 49 of 53 clearly different pairs rightly, but its differences are about as far off as the measured ones are large. Against films' etch rates it's 27 kJ/mol (30%) off for Si, Ge and their compounds, and 44 (54%) too low for metals' oxides. It orders only 24 of 35 clear pairs of films rightly, and wrongly makes nitride faster than silica in dilute HF, and Ge slower than Si in H₂O₂.", {"for": ["OH⁻", "F⁻", "HF₂⁻", "HO₂⁻, as an oxidant"], "about": "The continuum alone hydrates a small ion too weakly, so with few waters the separate reactants lie too high, by tens of kJ/mol where there are none, and the levels above them are too low. The barrier can still be much higher, with so little water to carry a proton or hydrate the group that leaves."}, {"for": ["OH⁻"], "about": "Water's own path also runs in such a bath, so a barrier above water's doesn't mean that this etchant slows the step."}, {"for": ["H₂O₂, as an oxidant", "HO₂⁻, as an oxidant"], "about": "In our oxidations by peroxides, ωB97M-V is on average 14 kJ/mol (about 12% of the barrier) above CCSD(T) at 100 highest saddles whose O–O is over 1.7 Å, by up to 49, but on average level with it at 292 shorter ones. So a barrier with a long O–O is probably too high, and its choice between two mechanisms with unlike O–O lengths is unreliable."}, {"for": ["H₂O₂, as an oxidant", "HO₂⁻, as an oxidant"], "about": "The products' complex is the lowest oxidised form that was found, which may lie further steps beyond the last saddle."}], "members": [{"member": "water", "note": "Direct.", "ωB97M-V": 154.2, "PBE0-D3(BJ)": 152.2, "r²SCAN-D4": 149.9, "LC-ωPBE-D3(BJ)": 169.0, "CCSD(T)": 167.2, "ωB97M-V in C-PCM": 157.3}, {"member": "OH⁻", "note": "Associative.", "ωB97M-V": 35.1, "PBE0-D3(BJ)": 37.8, "r²SCAN-D4": 34.1, "LC-ωPBE-D3(BJ)": 40.0, "CCSD(T)": 39.9, "ωB97M-V in C-PCM": 30.5}, {"member": "HF", "note": "Direct. Its record lists a doubt.", "ωB97M-V": 146.4, "PBE0-D3(BJ)": 149.0, "r²SCAN-D4": 145.3, "LC-ωPBE-D3(BJ)": 157.1, "CCSD(T)": 160.4, "ωB97M-V in C-PCM": 173.1}, {"member": "F⁻", "note": "Associative. Its record lists a doubt.", "ωB97M-V": 45.3, "PBE0-D3(BJ)": 58.1, "r²SCAN-D4": 52.3, "LC-ωPBE-D3(BJ)": 72.3, "CCSD(T)": 49.7, "ωB97M-V in C-PCM": 43.2}, {"member": "HF₂⁻", "note": "Associative. Its record lists a doubt.", "ωB97M-V": 95.1, "PBE0-D3(BJ)": 99.2, "r²SCAN-D4": 87.0, "LC-ωPBE-D3(BJ)": 111.1, "CCSD(T)": 106.2, "ωB97M-V in C-PCM": 94.0}, {"member": "H₂O₂, as an oxidant", "note": "Oxidation in one step.", "ωB97M-V": 135.2, "PBE0-D3(BJ)": 130.7, "r²SCAN-D4": 113.5, "LC-ωPBE-D3(BJ)": 150.0, "CCSD(T)": 145.1, "ωB97M-V in C-PCM": 143.9}, {"member": "HO₂⁻, as an oxidant", "note": "Oxidation in several steps.", "ωB97M-V": 37.7, "PBE0-D3(BJ)": 29.8, "r²SCAN-D4": 24.8, "LC-ωPBE-D3(BJ)": 60.9, "CCSD(T)": 30.8, "ωB97M-V in C-PCM": 27.7}], "agreement": {"margin": 4.0, "all methods": {"on_each_member's_sign": {"agree": 7, "disagree": 0}, "on_each_pair's_order": {"agree": 19, "disagree": 2}}, "PBE0-D3(BJ) against ωB97M-V": {"on_each_member's_sign": {"agree": 7, "disagree": 0}, "on_each_pair's_order": {"agree": 19, "disagree": 0, "too_close_to_tell": 2}, "mean_difference": 1.11, "mean_absolute_difference_as_percent_of_the_mean_size": 5.6, "mean_absolute_difference_in_changes_between_members_as_percent_of_their_mean_size": 12.6}, "r²SCAN-D4 against ωB97M-V": {"on_each_member's_sign": {"agree": 7, "disagree": 0}, "on_each_pair's_order": {"agree": 20, "disagree": 0, "too_close_to_tell": 1}, "mean_difference": -6.01, "mean_absolute_difference_as_percent_of_the_mean_size": 8.6, "mean_absolute_difference_in_changes_between_members_as_percent_of_their_mean_size": 17.6}, "LC-ωPBE-D3(BJ) against ωB97M-V": {"on_each_member's_sign": {"agree": 7, "disagree": 0}, "on_each_pair's_order": {"agree": 20, "disagree": 0, "too_close_to_tell": 1}, "mean_difference": 15.9, "mean_absolute_difference_as_percent_of_the_mean_size": 17.2, "mean_absolute_difference_in_changes_between_members_as_percent_of_their_mean_size": 13.9}, "CCSD(T) against ωB97M-V": {"on_each_member's_sign": {"agree": 7, "disagree": 0}, "on_each_pair's_order": {"agree": 20, "disagree": 0, "too_close_to_tell": 1}, "mean_difference": 7.19, "mean_absolute_difference_as_percent_of_the_mean_size": 9.9, "mean_absolute_difference_in_changes_between_members_as_percent_of_their_mean_size": 13.0}, "ωB97M-V in C-PCM against ωB97M-V": {"on_each_member's_sign": {"agree": 7, "disagree": 0}, "on_each_pair's_order": {"agree": 19, "disagree": 1, "too_close_to_tell": 1}, "mean_difference": 2.96, "mean_absolute_difference_as_percent_of_the_mean_size": 8.7, "mean_absolute_difference_in_changes_between_members_as_percent_of_their_mean_size": 21.4}}}, {"quantity": "the path's highest free energy above the separate reactants at 25 °C, in kJ/mol", "methods_and_checks": ["Each cluster is a free molecule, whose name gives the bond that breaks after a dash, or as atoms 1 and 2 of its SMILES, and one step's rate isn't a film's etch rate. The functionals' values are def2-TZVPD single points by PySCF 2.15.1, in SMD water unless another continuum is named, on B3LYP-D4's structures, which a learned potential proposed, and with B3LYP-D4's vibrations. Any CCSD(T) is Psi4 1.11's DLPNO, with MP2's correction to the basis limit and ωB97M-V's solvation. The separate reactants are the cluster alone, and the etchant with its waters, each at 1 mol/L but for water, which is pure. Every method's barrier is along the path whose top is the lowest found by ωB97M-V, though it may start from a minimum beside that path, and every method's highest free energy is on that same path, which needn't be the lowest by the other methods. These calculations missed their check against measurements. ωB97M-V's barriers are 13 kJ/mol (17%) off on average for molecules in water, and order 49 of 53 clearly different pairs rightly, but its differences are about as far off as the measured ones are large. Against films' etch rates it's 27 kJ/mol (30%) off for Si, Ge and their compounds, and 44 (54%) too low for metals' oxides. It orders only 24 of 35 clear pairs of films rightly, and wrongly makes nitride faster than silica in dilute HF, and Ge slower than Si in H₂O₂.", {"for": ["OH⁻", "F⁻", "HF₂⁻", "HO₂⁻, as an oxidant"], "about": "The continuum alone hydrates a small ion too weakly, so with few waters the separate reactants lie too high, by tens of kJ/mol where there are none, and the levels above them are too low. The barrier can still be much higher, with so little water to carry a proton or hydrate the group that leaves."}, {"for": ["OH⁻"], "about": "Water's own path also runs in such a bath, so a barrier above water's doesn't mean that this etchant slows the step."}, {"for": ["H₂O₂, as an oxidant", "HO₂⁻, as an oxidant"], "about": "In our oxidations by peroxides, ωB97M-V is on average 14 kJ/mol (about 12% of the barrier) above CCSD(T) at 100 highest saddles whose O–O is over 1.7 Å, by up to 49, but on average level with it at 292 shorter ones. So a barrier with a long O–O is probably too high, and its choice between two mechanisms with unlike O–O lengths is unreliable."}, {"for": ["H₂O₂, as an oxidant", "HO₂⁻, as an oxidant"], "about": "The products' complex is the lowest oxidised form that was found, which may lie further steps beyond the last saddle."}], "members": [{"member": "water", "ωB97M-V": 154.2, "PBE0-D3(BJ)": 152.2, "r²SCAN-D4": 149.9, "LC-ωPBE-D3(BJ)": 169.0, "CCSD(T)": 167.2, "ωB97M-V in C-PCM": 157.3}, {"member": "OH⁻", "ωB97M-V": 35.1, "PBE0-D3(BJ)": 37.8, "r²SCAN-D4": 34.1, "LC-ωPBE-D3(BJ)": 40.0, "CCSD(T)": 39.9, "ωB97M-V in C-PCM": 30.5}, {"member": "HF", "ωB97M-V": 146.4, "PBE0-D3(BJ)": 149.0, "r²SCAN-D4": 145.3, "LC-ωPBE-D3(BJ)": 157.1, "CCSD(T)": 160.4, "ωB97M-V in C-PCM": 173.1}, {"member": "F⁻", "ωB97M-V": 45.3, "PBE0-D3(BJ)": 58.1, "r²SCAN-D4": 52.3, "LC-ωPBE-D3(BJ)": 72.3, "CCSD(T)": 49.7, "ωB97M-V in C-PCM": 43.2}, {"member": "HF₂⁻", "ωB97M-V": 95.1, "PBE0-D3(BJ)": 99.2, "r²SCAN-D4": 87.0, "LC-ωPBE-D3(BJ)": 111.1, "CCSD(T)": 106.2, "ωB97M-V in C-PCM": 94.0}, {"member": "H₂O₂, as an oxidant", "ωB97M-V": 135.2, "PBE0-D3(BJ)": 130.7, "r²SCAN-D4": 113.5, "LC-ωPBE-D3(BJ)": 150.0, "CCSD(T)": 145.1, "ωB97M-V in C-PCM": 143.9}, {"member": "HO₂⁻, as an oxidant", "ωB97M-V": 37.7, "PBE0-D3(BJ)": 29.8, "r²SCAN-D4": 24.8, "LC-ωPBE-D3(BJ)": 60.9, "CCSD(T)": 30.8, "ωB97M-V in C-PCM": 20.6}], "agreement": {"margin": 4.0, "all methods": {"on_each_member's_sign": {"agree": 7, "disagree": 0}, "on_each_pair's_order": {"agree": 19, "disagree": 2}}, "PBE0-D3(BJ) against ωB97M-V": {"on_each_member's_sign": {"agree": 7, "disagree": 0}, "on_each_pair's_order": {"agree": 19, "disagree": 0, "too_close_to_tell": 2}, "mean_difference": 1.11, "mean_absolute_difference_as_percent_of_the_mean_size": 5.6, "mean_absolute_difference_in_changes_between_members_as_percent_of_their_mean_size": 12.6}, "r²SCAN-D4 against ωB97M-V": {"on_each_member's_sign": {"agree": 7, "disagree": 0}, "on_each_pair's_order": {"agree": 20, "disagree": 0, "too_close_to_tell": 1}, "mean_difference": -6.01, "mean_absolute_difference_as_percent_of_the_mean_size": 8.6, "mean_absolute_difference_in_changes_between_members_as_percent_of_their_mean_size": 17.6}, "LC-ωPBE-D3(BJ) against ωB97M-V": {"on_each_member's_sign": {"agree": 7, "disagree": 0}, "on_each_pair's_order": {"agree": 20, "disagree": 0, "too_close_to_tell": 1}, "mean_difference": 15.9, "mean_absolute_difference_as_percent_of_the_mean_size": 17.2, "mean_absolute_difference_in_changes_between_members_as_percent_of_their_mean_size": 13.9}, "CCSD(T) against ωB97M-V": {"on_each_member's_sign": {"agree": 7, "disagree": 0}, "on_each_pair's_order": {"agree": 20, "disagree": 0, "too_close_to_tell": 1}, "mean_difference": 7.19, "mean_absolute_difference_as_percent_of_the_mean_size": 9.9, "mean_absolute_difference_in_changes_between_members_as_percent_of_their_mean_size": 13.0}, "ωB97M-V in C-PCM against ωB97M-V": {"on_each_member's_sign": {"agree": 7, "disagree": 0}, "on_each_pair's_order": {"agree": 19, "disagree": 1, "too_close_to_tell": 1}, "mean_difference": 1.94, "mean_absolute_difference_as_percent_of_the_mean_size": 9.8, "mean_absolute_difference_in_changes_between_members_as_percent_of_their_mean_size": 24.6}}}, {"quantity": "the free energy of the whole reaction with the neutral reagent, between separate molecules with no explicit water at 25 °C, in kJ/mol", "methods_and_checks": ["Each cluster is a free molecule, whose name gives the bond that breaks after a dash, or as atoms 1 and 2 of its SMILES, and one step's rate isn't a film's etch rate. The functionals' values are def2-TZVPD single points by PySCF 2.15.1, in SMD water unless another continuum is named, on B3LYP-D4's structures, which a learned potential proposed, and with B3LYP-D4's vibrations. Any CCSD(T) is Psi4 1.11's DLPNO, with MP2's correction to the basis limit and ωB97M-V's solvation. The separate reactants are the cluster alone, and the etchant with its waters, each at 1 mol/L but for water, which is pure.", "Against eight measured equilibria, ωB97M-V's net reactions are 28 kJ/mol (109%) too favourable for the four in which HF replaces a borate's OH, and 6 (47%) off on average for the rest.", {"for": ["HF"], "about": "Against the NBS tables (Wagman et al., J. Phys. Chem. Ref. Data 11, Suppl. 2, 1982), ωB97M-V in SMD hydrates a lone HF 14 kJ/mol (43%) too weakly, and a water 4 kJ/mol (16%) too strongly, which by itself makes the side with HF too high."}], "members": [{"member": "water", "ωB97M-V": -83.8, "PBE0-D3(BJ)": -62.8, "r²SCAN-D4": -75.6, "LC-ωPBE-D3(BJ)": -70.0, "CCSD(T)": -78.4, "ωB97M-V in C-PCM": -87.9}, {"member": "HF", "ωB97M-V": -116.2, "PBE0-D3(BJ)": -93.1, "r²SCAN-D4": -108.8, "LC-ωPBE-D3(BJ)": -101.3, "CCSD(T)": -111.1, "ωB97M-V in C-PCM": -117.5}, {"member": "H₂O₂, as an oxidant", "ωB97M-V": -502.7, "PBE0-D3(BJ)": -475.6, "r²SCAN-D4": -489.2, "LC-ωPBE-D3(BJ)": -490.9, "CCSD(T)": -512.1, "ωB97M-V in C-PCM": -504.9}], "agreement": {"margin": 4.0, "all methods": {"on_each_member's_sign": {"agree": 3, "disagree": 0}, "on_each_pair's_order": {"agree": 3, "disagree": 0}}, "PBE0-D3(BJ) against ωB97M-V": {"on_each_member's_sign": {"agree": 3, "disagree": 0}, "on_each_pair's_order": {"agree": 3, "disagree": 0}, "mean_difference": 23.7, "mean_absolute_difference_as_percent_of_the_mean_size": 10.1, "mean_absolute_difference_in_changes_between_members_as_percent_of_their_mean_size": 1.5}, "r²SCAN-D4 against ωB97M-V": {"on_each_member's_sign": {"agree": 3, "disagree": 0}, "on_each_pair's_order": {"agree": 3, "disagree": 0}, "mean_difference": 9.7, "mean_absolute_difference_as_percent_of_the_mean_size": 4.1, "mean_absolute_difference_in_changes_between_members_as_percent_of_their_mean_size": 1.5}, "LC-ωPBE-D3(BJ) against ωB97M-V": {"on_each_member's_sign": {"agree": 3, "disagree": 0}, "on_each_pair's_order": {"agree": 3, "disagree": 0}, "mean_difference": 13.5, "mean_absolute_difference_as_percent_of_the_mean_size": 5.8, "mean_absolute_difference_in_changes_between_members_as_percent_of_their_mean_size": 0.7}, "CCSD(T) against ωB97M-V": {"on_each_member's_sign": {"agree": 3, "disagree": 0}, "on_each_pair's_order": {"agree": 3, "disagree": 0}, "mean_difference": 0.367, "mean_absolute_difference_as_percent_of_the_mean_size": 2.8, "mean_absolute_difference_in_changes_between_members_as_percent_of_their_mean_size": 3.5}, "ωB97M-V in C-PCM against ωB97M-V": {"on_each_member's_sign": {"agree": 3, "disagree": 0}, "on_each_pair's_order": {"agree": 3, "disagree": 0}, "mean_difference": -2.53, "mean_absolute_difference_as_percent_of_the_mean_size": 1.1, "mean_absolute_difference_in_changes_between_members_as_percent_of_their_mean_size": 0.7}}}]}